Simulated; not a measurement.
{"formula": "K2(OH)Br", "space_group": "P2_1/m", "property": "band gap under pressure", "method": {"name": "r²SCAN, from cells of slightly less and more volume with the shape and atoms relaxed, at 0 K", "program": "dft", "known_error": "In our tests of r²SCAN on nine mostly stiff crystals without moments, the gap's dE/d ln V was on average 1.0 eV from the measured one and its dE/dP 7 meV per GPa, though a soft crystal's error per GPa can be many times that."}, "notes": ["The remaining notes are on the crystal's structure and ground state.", "The gap in r²SCAN is typically 20 to 30% too narrow, by our tests."], "structure": {"cell": {"a": 6.71, "b": 4.248, "c": 8.47, "beta": 108.15}, "sites": [["K", "2e", 0.205, 0.25, 0.3818], ["K", "2e", 0.2098, 0.25, 0.966], ["O", "2e", 0.8135, 0.25, 0.8281], ["H", "2e", 0.6622, 0.25, 0.7887], ["Br", "2e", 0.6784, 0.25, 0.3]], "relaxed_in": "r²SCAN", "starting_structure": "a calculated one from the Materials Project"}, "values": {"gap_slope_with_pressure_meV_per_GPa": 136, "gap_slope_with_log_volume_eV": -2.54, "least_direct_gap_slope_with_log_volume_eV": -2.54, "hydrostatic_bulk_modulus_GPa": 18.6}, "ground_state": {"method": "r²SCAN", "program": "dft", "energy_above_hull_meV_per_atom": 3, "band_gap_eV": 4.29, "magnetic_order": "none"}, "notes_on_the_results": {"notes": ["With 2% less and more volume (steps of 0.02 in ln V), and the shape and atoms relaxed, the pressure changes by +0.39 and −0.35 GPa, which is a bulk modulus of 18.6 GPa. Each 1% of volume changes a by 0.45%, b by 0.24% and c by 0.29%, and the angles too.", "The r²SCAN gap changes by +52 meV when squeezed and by −50 meV when stretched, so dE/d ln V is −2.54 eV and dE/dP is 136.5 meV per GPa.", "The gap stays direct, so the least direct gap has nearly the same slope."]}, "run_times": {"this_property": ["r²SCAN relaxation in a fixed cell, 7 runs (10 atoms, 180 k-points): from 8 s (3 steps) to 14 s (4 steps) on 16 vCPUs (AMD EPYC), summing to 77 s.", "r²SCAN single point with band energies, 3 runs (10 atoms, bands at 55 k-points): from 11 s to 14 s (both of those: 36 k-points) on 4 vCPUs (AMD EPYC), summing to 38 s.", "Together these used 23 vCPU-minutes."]}}